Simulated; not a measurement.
{"formula": "LaPd2Ga", "space_group": "Pnma", "property": "vacancy", "of": {"defect": "Pd vacancy", "charge": 0}, "method": {"name": "r²SCAN supercell, relaxed in a fixed cell", "program": "our DFT code", "known_error": "In 25 pure metals the vacancy's energy was 0.3 eV from the measured one on average and up to 1.1 eV off; no alloy or metallic compound was checked, and of magnetic compounds only two oxides, whose O vacancies were 0.3 and 0.9 eV too high."}, "notes": ["It is in a supercell of 64 atoms that repeats every 11.7 Å.", "In the compound the chemical potential of Pd is at most its element's, and wherever it is lower, the vacancy costs less by as much."], "structure": {"cell": {"a": 7.686, "b": 7.039, "c": 5.871}, "sites": [["La", "4c", 0.0353, 0.25, 0.1542], ["Pd", "8d", 0.1742, 0.053, 0.5882], ["Ga", "4c", 0.3775, 0.25, 0.8452]], "relaxed_in": "r²SCAN", "starting_structure": "a calculated one from the Materials Project"}, "values": {"formation_energy_with_its_atom_put_in_its_element_eV": 1.73, "the_same_with_no_atom_moved_eV": 1.82, "element_as": "fcc Pd (space group Fm-3m, ferromagnetic in r²SCAN, unlike the real metal; the moments lower that metal by about 10 meV per Pd atom)", "change_of_net_moment_muB": 0.0}, "ground_state": {"method": "r²SCAN", "program": "our DFT code", "energy_above_hull_meV_per_atom": 0, "magnetic_order": "none"}, "notes_on_the_results": {"notes": ["Relaxing moves the nearest atoms: 3 Ga by between 0.09 Å inwards and 0.12 Å outwards; 2 Pd by between 0.16 Å inwards and 0.09 Å outwards; 2 La by 0.15 Å inwards on average.", "The vacancy is set against the supercell relaxed without it, which lies 0.15 eV under the undistorted crystal. A learned potential (PET-OMat) gave DFT its first guess. It finds the crystal itself ready to distort, as DFT does, so it didn't look for other minima, and one may be lower.", "The remaining notes are on the crystal's structure and ground state.", "An estimate puts this formula's other structure higher. It rests on a stored DFT result in ABINIT's r²SCAN, shifted by a fit to the scale of our DFT code's r²SCAN. Only the shift depends on a structure that a learned potential relaxed."]}, "run_times": {"this_property": ["The learned potential PET-OMat, relaxations of a supercell with a vacancy (63 atoms, 1 defect position): 35 s on 16 vCPUs (AMD EPYC).", "Our DFT code, r²SCAN relaxation in a fixed cell, 2 runs (16 k-points): 1.8 min (64 atoms, 4 steps) and 3.6 min (63 atoms, 7 steps) on 16 vCPUs (Intel Xeon).", "Our DFT code, r²SCAN single point, 5 runs: from 39 s (63 atoms, 16 k-points) to 12 min (64 atoms, 5×5×5 k-mesh) on 16 vCPUs, summing to 26 min.", "Our DFT code, r²SCAN single point, 2 runs (16 atoms): 23 s (64 k-points) and 58 s (500 k-points) on 4 vCPUs.", "Together these used 8.7 vCPU-hours.", "Its runs, timed or not, include those on the perfect crystal, but not any shared ones behind its element's energy."]}}